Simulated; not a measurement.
{"formula": "LiIn2Br3", "space_group": "Pnma", "property": "orbital make-up of the electronic states", "method": {"name": "r²SCAN+rVV10, with Löwdin's projections of the states", "program": "our DFT code", "known_error": "In our tests on 61 crystals, our DFT code and VASP agreed within 0.05 eV on a centre and 1 point on a share nine times in ten, but another choice of orbitals often changes a share by 10 to 60% of itself, and typically moves a centre by 0.1 eV, or by 0.3 for an early metal's d and 0.7 for a metal's p."}, "notes": ["Our DFT code projects the states on free atoms' orbitals, made orthogonal by Löwdin's method, and our own script averages over energy, so counts and shares are approximate.", "A shell's centre is the mean energy of the middle 80% of its filled states, over all its element's atoms, and its marks are the means around their 10% and 90% points. Its count includes its share of the bonds, so a formally empty shell has one too.", "Energies are from the valence-band top, and states are counted down to −17 eV. A shell may have gaps between its marks, so its centre is a mean and needn't be a level. Weight in a distant band can pull a mark far out, and the centre too.", "The shares of the highest filled and the lowest empty state are means over any states that are degenerate with them. Those within 0.3 eV can differ, since a flatter band nearby can outweigh that state.", "The rest of the states lies in shells that aren't named, such as most elements' outer s, or in no orbital, as between the atoms. Most metals' empty p shells aren't projected on, so their neighbours' counts and shares take in part of that weight.", "These states are calculated without spin–orbit coupling, which would split Br 4p and In 5p.", "The remaining notes are on the crystal's structure and ground state.", "The gap of a halide in r²SCAN+rVV10 is typically 25 to 35% too narrow, by our tests."], "values": {"filled_shells": {"In 5s": {"electrons_per_atom": 1.9, "centre_eV": -2.56, "lower_mark_eV": -4.8, "upper_mark_eV": -0.4}, "In 5p": {"electrons_per_atom": 0.9, "centre_eV": null, "lower_mark_eV": null, "upper_mark_eV": -1.5}, "Br 4p": {"electrons_per_atom": 5.5, "centre_eV": -2.65, "lower_mark_eV": -4.2, "upper_mark_eV": -1.3}}, "shares_within_0.3_eV_of_the_valence_band_top_percent": {"Br 4p": 49, "In 5s": 46, "In 5p": 4, "the rest": 2}, "shares_within_0.3_eV_of_the_conduction_band_bottom_percent": {"In 5p": 82, "Br 4p": 7, "In 5s": 1, "the rest": 10}, "shares_of_the_highest_filled_state_percent": {"Br 4p": 52, "In 5s": 43, "In 5p": 3, "the rest": 2}, "shares_of_the_lowest_empty_state_percent": {"In 5p": 84, "Br 4p": 5, "the rest": 11}}, "structure": {"cell": {"a": 12.619, "b": 4.229, "c": 13.593}, "sites": [["Li", "4c", 0.2444, 0.25, 0.1978], ["In", "4c", -0.006, 0.25, 0.6715], ["In", "4c", 0.331, 0.25, 0.4827], ["Br", "4c", 0.0584, 0.25, 0.1316], ["Br", "4c", 0.2116, 0.25, 0.7893], ["Br", "4c", 0.3693, 0.25, 0.055]], "relaxed_in": "r²SCAN+rVV10", "starting_structure": "a calculated one from the Alexandria database"}, "ground_state": {"method": "r²SCAN+rVV10", "program": "our DFT code", "energy_above_hull_meV_per_atom": 51, "magnetic_order": "none"}, "notes_on_the_results": {"notes": ["Part of In 5p lies far down, among the s bands, which pull its lower mark down to −14.8 eV, and can pull its centre too, which comes out at −4.45 eV, so neither is given as a value."]}, "run_times": {"this_property": ["Our DFT code, r²SCAN+rVV10 single point with density of states (24 atoms, 54 k-points, 260-point k-mesh for the density of states): 61 s on 16 vCPUs (Intel Xeon)."]}}